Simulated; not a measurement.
{"capacitor": "A film of tetragonal (P4mm) KNbO₃ (001), 17 cation planes thick, ending in NbO₂, at the polar bulk's lattice, between LaO-ended LaNiO₃(001) electrodes", "model": "It's a periodic stack at 0 K, which starts as one domain with abrupt, coherent interfaces, though the search may move their outermost anions. One slab of the electrode joins the film's top to the next image's bottom, which shorts the capacitor. The cell's area is 15.8 Å², each plane has 1 of the film's cations, and the electrodes are strained onto it. All but three planes at each face of the film move sideways as one, so in its middle the octahedra can't tilt, nor the film polarise in its plane. Each electrode is centred on the fourfold axis of a simple perovskite's cell, and the stack is held to whatever symmetry it has.", "method": "Plane-wave PAW DFT in VASP 6.6.1 at 520 eV, with 6 irreducible k-points, Gaussian smearing of 0.15 eV and no spin. For each face the learned potential PET-MAD proposed structures, from the registries that keep a simple perovskite's fourfold axis, at one orientation of the electrode. The whole stack's atoms and its third cell vector were then relaxed in r²SCAN+rVV10, with PET-MAD proposing the steps. Every other method is a single point on that structure. A barrier is the distance from the Fermi level to the film's band edge, extrapolated to its outermost cations along the straight line of the electrostatic potential at its middle's atoms, whose slope is the field. In a polar (001) fluorite that line is fitted with a tail from each face, which falls to 31% a plane, so its field is the one that the middle would have without the faces' distortions. r²SCAN+rVV10's edges are those of a crystal that repeats the film's middle, on a Γ-centred mesh and without spin–orbit coupling. Each other method's edges are those, moved by its difference from r²SCAN+rVV10 in the bulk. r²SCAN+rVV10, PBEsol, LDA and RPBE, whose gaps are too small, are each self-consistent in the whole stack. The values with HSE06's edges keep r²SCAN+rVV10's potential and Fermi level in the stack. The polarisation is the Berry phase of the crystal that repeats the middle, and the displacement field adds the electrons' response to the film's field, by PBEsol's optical permittivity. A layer's offset is null where it lacks a fifth or more of the bulk's anions. A contact is a pair within 1.2 times the sum of its covalent radii, and isn't a bond where anions lie between two metals.", "known_errors": "These ideal interfaces miss our marks against measured ones, which are rough, oxidised and full of defects. Our 52 barriers with HSE06's edges are a mean of 0.6 eV (28%) off, counting three that we couldn't calculate as wholly wrong, and their changes between electrodes 0.47 eV (94%), with 71% of signs right. In GaN the Fermi level always came out too near the valence band, by up to 1.2 eV. In our own tests, HSE06 in the whole stack differed from its edges alone by a mean of 0.15 eV, and by up to 0.7 (25%). An electrode twice as thick moved two stacks' barriers by up to 0.07 eV (3%), and Quantum ESPRESSO matched VASP's PBEsol barriers to a mean of 0.01 eV (under 1%). The barriers' changes on switching also miss our mark. Eight are a mean of 0.7 eV (130%) from measured ones, which is worse than guessing no change. SrRuO₃'s screening length on BaTiO₃ is 2.1 and 3.4 times two measured ones. An electrode twice as thick moved two stacks' changes by 0.05 eV (14 and 10%). Faces of nearly the same energy can have very different barriers, and the search can miss a lower one. Between HfO₂, Hf₀.₅Zr₀.₅O₂ and ZrO₂ on one electrode, beyond the usual shift between those films, 30% of the barriers differed by over 0.25 eV (14% of their mean), and the worst by 2.5 eV, which can reverse the change on switching. So such a difference may come from the face that was found, and not from the film or electrode.", "numerical_checks": "The relaxation took 32 DFT points, and left a largest force of 0.007 eV/Å. A single point with spin ended with moments of up to 1.29 µB, on Ni, and an energy 0.272 eV a cell lower. A finer k-mesh moves PBEsol's barriers by up to 0.082 eV (5.3% of its gap), and the voltage across the film from 0.009 to -0.016 V. Spin moves r²SCAN+rVV10's barriers by up to 0.001 eV (0.0% of its gap), and the voltage across the film from 0.016 to 0.015 V.", "doubts": ["Some of these results are doubtful; see the notes after them."], "the_film's_bulk": {"lattice": "stress-free", "atoms_in_its_cell": 5, "that_cell's_r²SCAN+rVV10_edges_A": [3.97, 3.97, 4.063], "angles_deg": [90.0, 90.0, 90.0], "gaps_eV": {"r²SCAN+rVV10": 1.98, "PBEsol": 1.55, "LDA": 1.53, "RPBE": 1.64, "TASK": 2.44, "HSE06": 2.91}, "the_polar_phase's_r²SCAN+rVV10_polarisation_across_the_film_uC_per_cm2": 37.8, "its_PBEsol_optical_permittivity": 5.02}, "the_electrodes": {"crystal": "cubic perovskite LaNiO₃", "face": "LaO-ended LaNiO₃(001)", "r²SCAN+rVV10_bulk_a_b_c_A": [3.795, 3.795, 3.795], "principal_strains_to_fit_the_film_percent": [4.6, 4.6], "atomic_planes": 7, "atoms_in_its_first_plane": {"La": 1, "O": 1}}, "polarised_upwards": {"outcome": "Its polar displacements reverse part of the way across, and point inwards on both sides, so its polarisation and field are only means over two opposed domains.", "between_the_outermost_cation_planes_A": 32.08, "barriers_at_the_bottom_and_top_eV": {"HSE06's edges on r²SCAN+rVV10's line-up": {"for_electrons": [-0.16, -0.14], "for_holes": [3.03, 3.01]}, "r²SCAN+rVV10": {"for_electrons": [-0.38, -0.37], "for_holes": [2.32, 2.31]}, "PBEsol": {"for_electrons": [-0.41, -0.4], "for_holes": [1.92, 1.91]}, "LDA": {"for_electrons": [-0.41, -0.41], "for_holes": [1.9, 1.89]}, "RPBE": {"for_electrons": [-0.4, -0.39], "for_holes": [2.0, 1.99]}, "PBEsol_on_a_finer_k-mesh": {"for_electrons": [-0.33, -0.34], "for_holes": [1.84, 1.85]}, "r²SCAN+rVV10_with_spin": {"for_electrons": [-0.38, -0.37], "for_holes": [2.32, 2.31]}}, "r²SCAN+rVV10_in_the_middle": {"upward_polarisation_of_its_structure_at_no_field_uC_per_cm2": 4.2, "upward_displacement_field_uC_per_cm2": 4.2, "strain_across_the_film_percent": -1.1}, "r²SCAN+rVV10_cation_planes_from_the_bottom": {"height_A": [0.0, 2.0, 4.06, 6.02, 8.09, 10.05, 12.1, 14.06, 16.07, 18.06, 20.03, 22.06, 24.02, 26.07, 28.03, 30.08, 32.08], "cations'_offset_above_their_layer's_anions_A": [0.19, 0.11, 0.13, 0.08, 0.12, 0.07, 0.08, 0.04, 0.02, -0.01, -0.05, -0.05, -0.1, -0.07, -0.12, -0.1, -0.18], "that_offset_in_the_bulk_A": [0.16, 0.11, 0.16, 0.11, 0.16, 0.11, 0.16, 0.11, 0.16, 0.11, 0.16, 0.11, 0.16, 0.11, 0.16, 0.11, 0.16], "states_at_the_Fermi_level_per_eV_and_cation": [0.5, 0.0039, 0.19, 0.0033, 0.31, 0.0056, 0.57, 0.0095, 0.84, 0.011, 0.77, 0.0081, 0.47, 0.0047, 0.27, 0.0042, 0.48], "cations'_mean_Bader_charge_e": [2.79, 0.83, 2.84, 0.83, 2.84, 0.83, 2.83, 0.83, 2.82, 0.83, 2.82, 0.83, 2.84, 0.83, 2.84, 0.83, 2.79]}, "r²SCAN+rVV10_interfaces": {"bottom": {"outermost_cations_to_the_electrode's_first_plane_A": 2.14, "that_plane's_buckling_A": 0.25, "outermost_non-metals'_heights_beyond_those_cations_A": {"O": [0.19, 0.19]}, "contacts_from_the_film_to_the_electrode": [{"pair": "Nb–O", "per_nm2": 6.3, "shortest_and_mean_A": [2.01, 2.01]}, {"pair": "O–La", "per_nm2": 25.4, "shortest_and_mean_A": [2.87, 2.87]}, {"pair": "Nb–La", "per_nm2": 25.4, "shortest_and_mean_A": [3.61, 3.61]}, {"pair": "K–La", "per_nm2": 6.3, "shortest_and_mean_A": [4.27, 4.27]}], "Bader_charge_of_the_electrode's_nearer_half_e_per_nm2": 0.91, "outermost_non-metals'_mean_Bader_charges_e": {"O": -1.3}, "search": "Of 2 structures relaxed on PET-MAD, no other was distinct and low enough to try in DFT."}, "top": {"outermost_cations_to_the_electrode's_first_plane_A": 2.13, "that_plane's_buckling_A": 0.25, "outermost_non-metals'_heights_beyond_those_cations_A": {"O": [0.18, 0.18]}, "contacts_from_the_film_to_the_electrode": [{"pair": "Nb–O", "per_nm2": 6.3, "shortest_and_mean_A": [2.0, 2.0]}, {"pair": "O–La", "per_nm2": 25.4, "shortest_and_mean_A": [2.87, 2.87]}, {"pair": "Nb–La", "per_nm2": 25.4, "shortest_and_mean_A": [3.6, 3.6]}, {"pair": "K–La", "per_nm2": 6.3, "shortest_and_mean_A": [4.25, 4.25]}], "Bader_charge_of_the_electrode's_nearer_half_e_per_nm2": 0.91, "outermost_non-metals'_mean_Bader_charges_e": {"O": -1.3}, "search": "Of 2 structures relaxed on PET-MAD, no other was distinct and low enough to try in DFT."}}, "r²SCAN+rVV10_structure": {"formula": "Nb9O36K8La4Ni3", "cell_A": [[3.97, 0.0, 0.0], [0.0, 3.97, 0.0], [0.0, 0.0, 47.376]], "atoms_x_y_z_A": "La 0.00 0.00 -5.86; O 1.98 1.98 -5.76; Ni 1.98 1.98 -3.91; O 0.00 1.98 -3.87; O 1.98 0.00 -3.87; La 0.00 0.00 -2.26; O 1.98 1.98 -2.01; O 1.98 0.00 -0.19; O 0.00 1.98 -0.19; Nb 1.98 1.98 0.00; O 1.98 1.98 1.90; K 0.00 0.00 2.00; O 1.98 0.00 3.93; O 0.00 1.98 3.93; Nb 1.98 1.98 4.06; O 1.98 1.98 5.94; K 0.00 0.00 6.02; O 1.98 0.00 7.97; O 0.00 1.98 7.97; Nb 1.98 1.98 8.09; O 1.98 1.98 9.99; K 0.00 0.00 10.05; O 1.98 0.00 12.02; O 0.00 1.98 12.02; Nb 1.98 1.98 12.10; O 1.98 1.98 14.03; K 0.00 0.00 14.06; O 1.98 0.00 16.05; O 0.00 1.98 16.05; Nb 1.98 1.98 16.07; K 0.00 0.00 18.06; O 1.98 1.98 18.07; Nb 1.98 1.98 20.03; O 1.98 0.00 20.08; O 0.00 1.98 20.08; K 0.00 0.00 22.06; O 1.98 1.98 22.10; Nb 1.98 1.98 24.02; O 1.98 0.00 24.12; O 0.00 1.98 24.12; K 0.00 0.00 26.07; O 1.98 1.98 26.14; Nb 1.98 1.98 28.03; O 1.98 0.00 28.16; O 0.00 1.98 28.16; K 0.00 0.00 30.08; O 1.98 1.98 30.18; Nb 1.98 1.98 32.08; O 1.98 0.00 32.26; O 0.00 1.98 32.26; O 1.98 1.98 34.08; La 0.00 0.00 34.33; O 0.00 1.98 35.94; O 1.98 0.00 35.94; Ni 1.98 1.98 35.98; O 1.98 1.98 37.83; La 0.00 0.00 37.93; Ni 1.98 1.98 39.72; O 0.00 1.98 39.72; O 1.98 0.00 39.72"}}, "notes_on_the_results": {"doubts": ["In this stack, the film didn't keep its starting state throughout. Its polar displacements reverse part of the way across, and point inwards on both sides, so its polarisation and field are only means over two opposed domains.", "In this stack, in r²SCAN+rVV10 a band edge at a face is past the Fermi level, so carriers have spilled into the film and fill its middle. ", "In this stack, the potential in the film's middle strays 0.09 eV (rms) from a straight line, so its field and barriers are rough."]}, "run_times": ["r²SCAN+rVV10 relaxation of the film's bulk crystal in VASP (5 atoms): 540 s on 32 vCPUs (AMD EPYC).", "r²SCAN+rVV10, PBEsol, LDA, RPBE, TASK band edges of the film's bulk crystal in VASP (5 atoms): 44 s on 32 vCPUs (AMD EPYC).", "HSE06 band edges of the film's bulk crystal in VASP (5 atoms): 736 s on 32 vCPUs (AMD EPYC).", "r²SCAN+rVV10 Berry phases and PBEsol optical permittivity of the film's bulk crystal in VASP (5 atoms): 486 s on 32 vCPUs (AMD EPYC).", "r²SCAN+rVV10 relaxation of an electrode's bulk crystal in VASP (5 atoms): 540 s on 16 vCPUs (AMD EPYC).", "search for an interface's structure with the learned potential PET-MAD, 2 runs (35 atoms): 31 to 63 s each on 8 vCPUs (Intel Xeon).", "first relaxation of a capacitor with the learned potential PET-MAD (60 atoms): 12 s on 8 vCPUs (Intel Xeon).", "r²SCAN+rVV10 relaxation of a capacitor in VASP, with steps from PET-MAD, 5 runs (60 atoms): 1,636 to 3,136 s each on 32 vCPUs (AMD EPYC, Intel Xeon).", "r²SCAN+rVV10 single point of a capacitor in VASP, with Bader charges by critic2, 3 runs (60 atoms): 408 to 594 s each on 32 vCPUs (AMD EPYC, Intel Xeon).", "PBEsol, LDA, RPBE single points of a capacitor in VASP (60 atoms): 397 s on 32 vCPUs (Intel Xeon).", "PBEsol single point of a capacitor in VASP (60 atoms): 286 s on 32 vCPUs (AMD EPYC).", "r²SCAN+rVV10 single point of a capacitor with spin in VASP (60 atoms): 1,539 s on 32 vCPUs (Intel Xeon).", "single points of a capacitor in VASP, with no result: 439 s on 32 vCPUs (AMD EPYC).", "r²SCAN+rVV10 band edges and Berry phase of a crystal that repeats the film's middle in VASP (5 atoms): 109 s on 32 vCPUs (AMD EPYC)."]}